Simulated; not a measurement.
{"formula": "CrPSe3S", "space_group": "C2/m", "property": "phonon spectrum", "method": {"name": "harmonic phonons by finite displacements in r²SCAN+rVV10", "program": "The DFT code for the forces and phonopy 4.13 for the interpolation, with our own scripts for the force constants and sums", "known_error": "In our tests of r²SCAN on magnetic insulators, mostly with a U, the highest optical frequency at Γ, without any longitudinal shift, was typically 1% from the measured one and at worst 35% (17 crystals), and the entropy, which lacks the spins' part, up to 22% too low (4)."}, "notes": ["The force constants are from frozen waves at 6 distinct wavevectors, on a superlattice that is at least 12 Å across.", "The LO–TO splitting is from Born charges and ε∞ found by perturbation theory with PBEsol+U, on the crystal as relaxed in PBEsol+U, with a U of 2.8 eV on Cr, so the longitudinal modes and the highest frequency are less sure than the rest.", "The optical frequencies at Γ are without the shift of the longitudinal modes.", "The sums over the modes are given whether or not the crystal survives to each temperature, and leave out anharmonicity, thermal expansion and the spins' part.", "An instability between the calculated wavevectors could be missed, as could a weak one to a uniform strain.", "The Debye temperature is that of a Debye spectrum with the same mean frequency, and can lie far from the usual one, which rests on the sound waves.", "The dispersion's lines are in the reciprocal axes of the conventional cell, and run from Γ up to the wave that doubles the primitive cell. A point with * is interpolated, which is least sure for the lowest branches, and can make a real mode imaginary. At ζ = 0 the longitudinal modes have their shift for that direction.", "Wavevectors q are in the reciprocal axes of the conventional cell.", "The remaining notes are on the crystal's structure and ground state.", "Without a U, the gap in r²SCAN+rVV10 of a compound with moments on an open d shell can be several times too narrow.", "r²SCAN+rVV10 can choose the wrong magnetic order, or give one to a crystal that really has none."], "caution": "Some of these results are doubtful; see the notes after them.", "values": {"has_imaginary_modes": false, "highest_frequency_cm-1": 509, "optical_frequencies_at_gamma_cm-1": [45, 73, 77, 78, 105, 118, 120, 133, 139, 142, 144, 151, 152, 156, 175, 194, 195, 210, 229, 262, 275, 280, 281, 282, 283, 284, 292, 403, 405, 466, 471, 500, 501], "highest_longitudinal_frequency_at_gamma_cm-1": 504, "frequencies_at_zone_boundary_cm-1": {"q = (0, 0, 1/2)": [21, 32, 44, 56, 66, 70, 73, 95, 115, 120, 131, 139, 143, 144, 153, 155, 159, 171, 194, 195, 210, 230, 261, 274, 281, 281, 283, 284, 285, 293, 400, 407, 468, 474, 502, 502], "q = (1/2, 1/2, 0)": [45, 50, 55, 69, 69, 72, 85, 100, 110, 127, 131, 134, 136, 145, 148, 151, 166, 172, 186, 202, 214, 234, 263, 266, 275, 276, 285, 286, 291, 299, 401, 408, 460, 478, 501, 501], "q = (1/2, 1/2, 1/2)": [45, 49, 56, 66, 68, 75, 88, 99, 108, 123, 134, 135, 139, 146, 148, 149, 168, 170, 186, 204, 214, 234, 264, 266, 275, 276, 285, 287, 291, 299, 400, 406, 466, 469, 502, 503], "q = (1, 0, 1/2)": [50, 51, 62, 71, 81, 90, 90, 97, 107, 113, 115, 144, 144, 151, 153, 156, 159, 180, 187, 199, 213, 231, 262, 266, 275, 280, 282, 289, 295, 299, 404, 416, 458, 464, 500, 509], "q = (1, 0, 0)": [52, 53, 57, 73, 78, 80, 88, 100, 104, 116, 118, 146, 147, 150, 153, 157, 161, 181, 187, 198, 214, 231, 262, 266, 274, 279, 280, 286, 296, 302, 404, 421, 454, 467, 500, 508]}, "dispersion_cm-1": {"(ζ, 0, 0)": {"ζ = 0": [0, 0, 0, 45, 73, 77, 78, 105, 118, 121, 133, 141, 142, 144, 152, 152, 156, 175, 194, 196, 210, 229, 262, 277, 280, 281, 282, 283, 286, 296, 403, 423, 466, 471, 501, 503], "ζ = 1/2*": [31, 40, 50, 67, 73, 76, 90, 96, 105, 120, 129, 130, 141, 148, 156, 157, 166, 177, 192, 196, 212, 229, 262, 271, 276, 277, 283, 286, 292, 299, 403, 424, 457, 471, 500, 506], "ζ = 1": [52, 53, 57, 73, 78, 80, 88, 100, 104, 116, 118, 146, 147, 150, 153, 157, 161, 181, 187, 198, 214, 231, 262, 266, 274, 279, 280, 286, 296, 302, 404, 421, 454, 467, 500, 508]}, "(0, ζ, 0)": {"ζ = 0": [0, 0, 0, 45, 73, 77, 78, 105, 118, 121, 133, 139, 143, 144, 151, 152, 156, 175, 194, 195, 211, 229, 262, 275, 281, 282, 283, 284, 286, 292, 403, 405, 466, 483, 500, 501], "ζ = 1/2*": [38, 55, 60, 61, 75, 80, 89, 95, 115, 116, 123, 126, 141, 151, 155, 156, 165, 172, 181, 201, 215, 234, 264, 268, 275, 278, 283, 285, 294, 297, 400, 407, 462, 477, 499, 504], "ζ = 1": [52, 53, 57, 73, 78, 80, 88, 100, 104, 116, 118, 146, 147, 150, 153, 157, 161, 181, 187, 198, 214, 231, 262, 266, 274, 279, 280, 286, 296, 302, 404, 421, 454, 467, 500, 508]}, "(0, 0, ζ)": {"ζ = 0": [0, 0, 0, 45, 73, 77, 78, 105, 118, 121, 133, 139, 142, 144, 151, 152, 156, 175, 194, 196, 210, 229, 262, 275, 280, 281, 282, 283, 284, 293, 403, 405, 466, 471, 501, 501], "ζ = 1/4*": [14, 21, 30, 50, 70, 75, 76, 100, 117, 120, 132, 139, 143, 144, 152, 153, 158, 173, 195, 195, 210, 230, 262, 275, 280, 281, 283, 284, 284, 293, 401, 406, 467, 472, 501, 502], "ζ = 1/2": [21, 32, 44, 56, 66, 70, 73, 95, 115, 120, 131, 139, 143, 144, 153, 155, 159, 171, 194, 195, 210, 230, 261, 274, 281, 281, 283, 284, 285, 293, 400, 407, 468, 474, 502, 502]}}, "density_of_states": {"bin_width_cm-1": 40, "percent_of_modes": [2, 14, 11, 17, 9, 8, 10, 12, 0, 0, 5, 6, 6]}, "mean_frequency_cm-1": 216, "mean_frequency_by_element_cm-1": {"Cr": 227, "P": 371, "Se": 144, "S": 268}, "debye_temperature_of_the_mean_frequency_K": 415, "widest_gap_cm-1": 97, "branch_groups": [{"branches": 21, "range_cm-1": [0, 215], "kinetic_energy_percent": {"Se": 75, "Cr": 11}}, {"branches": 1, "range_cm-1": [229, 234], "kinetic_energy_percent": {"Cr": 46, "Se": 29, "S": 23}}, {"branches": 8, "range_cm-1": [261, 302], "kinetic_energy_percent": {"S": 40, "Cr": 38, "Se": 16}}, {"branches": 2, "range_cm-1": [399, 424], "kinetic_energy_percent": {"P": 78, "Se": 18}}, {"branches": 2, "range_cm-1": [454, 483], "kinetic_energy_percent": {"P": 80, "Se": 18}}, {"branches": 2, "range_cm-1": [499, 509], "kinetic_energy_percent": {"P": 57, "S": 39}}], "zero_point_energy_meV_per_atom": 40.2, "vibrational_free_energy_meV_per_atom": {"50 K": 40, "100 K": 36, "200 K": 19, "298 K": -8, "600 K": -133, "1000 K": -356}, "vibrational_entropy_J_per_K_mol_atoms": {"50 K": 3.8, "100 K": 10.6, "200 K": 22.2, "298 K": 30.7, "600 K": 47.0, "1000 K": 59.5}, "isochoric_heat_capacity_J_per_K_mol_atoms": {"50 K": 6.5, "100 K": 13.3, "200 K": 19.9, "298 K": 22.3, "600 K": 24.2, "1000 K": 24.7}, "isochoric_specific_heat_at_298_K_J_per_g_K": 0.38, "mean_on_site_force_constant_N_per_m": {"Cr": 178, "P": 289, "Se": 133, "S": 160}, "rms_displacement_along_one_axis_at_298_K_Å": {"Cr": 0.098, "P": 0.1, "Se": 0.116, "S": 0.103}, "rms_displacement_along_one_axis_at_0_K_Å": {"Cr": 0.044, "P": 0.047, "Se": 0.046, "S": 0.051}, "rms_displacement_by_axis_at_298_K_Å": {"Cr": {"a": 0.083, "b": 0.092, "c": 0.115}, "P": {"a": 0.082, "b": 0.1, "c": 0.114}, "Se": {"a": 0.107, "b": 0.115, "c": 0.125}, "S": {"a": 0.094, "b": 0.104, "c": 0.111}}}, "structure": {"cell": {"a": 11.434, "b": 7.463, "c": 6.455, "beta": 90.91}, "sites": [["Cr", "4g", 0, 0.2415, 0], ["P", "4i", 0.2004, 0, 0.8383], ["Se", "4i", 0.3976, 0, 0.8061], ["Se", "8j", 0.1334, 0.2438, 0.6947], ["S", "4i", 0.1249, 0, 0.1314]], "relaxed_in": "r²SCAN+rVV10", "starting_structure": "a calculated one from the Open Quantum Materials Database"}, "ground_state": {"method": "r²SCAN+rVV10", "program": "dft", "energy_above_hull_meV_per_atom": 12, "magnetic_order": "antiferromagnetic"}, "notes_on_the_results": {"notes": ["The zone's boundary is listed only where a wave doubles the cell. The softest mode there has 70% of its kinetic energy on Se and 14% on Cr, and moves the atoms mostly along b. Se moves furthest.", "The displacements are rough, since they rest on long waves that slide layers, chains or molecules past one another.", "The forces are those of its calculated antiferromagnetic order at 0 K."]}, "run_times": {"this_property": ["r²SCAN+rVV10 single point, 92 runs (spin-polarised): from 55 s (24 atoms, 120 k-points) to 2.9 min (48 atoms, 60 k-points) on 16 vCPUs, summing to 2.8 h.", "PBEsol+U single point (24 atoms, 18 k-points, spin-polarised): 20 s on 4 vCPUs (AMD EPYC).", "PBEsol+U single point (24 atoms, 128 k-points, spin-polarised): 25 s on 16 vCPUs (AMD EPYC).", "PBEsol+U relaxation, 2 runs (24 atoms, spin-polarised): 22 s (75 k-points, 2 steps) and 27 s (36 k-points, 8 steps) on 16 vCPUs (AMD EPYC).", "PBEsol+U single point with band energies, 2 runs (24 atoms, 75 k-points, spin-polarised): 23 s (bands at 18 k-points) and 58 s (bands at 104 k-points) on 16 vCPUs (AMD EPYC).", "PBEsol+U DFPT permittivity and Born charges with their ground state (24 atoms, 75 k-points, further k-points of its own for the field's response, spin-polarised): 14 min on 16 vCPUs (AMD EPYC).", "phonopy, phonon spectrum and thermal properties from given force constants (12 atoms): 3 s on 4 vCPUs (AMD EPYC).", "phonopy, phonon density of states from given force constants (12 atoms): 2 s on 4 vCPUs (AMD EPYC).", "phonopy, phonon dispersion from given force constants (12 atoms): 1 s on 4 vCPUs (AMD EPYC).", "Together these used 49 vCPU-hours."]}}